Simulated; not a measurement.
{"formula": "BaAsSe3", "space_group": "P2_1/c", "property": "large polarons", "method": {"name": "r²SCAN+rVV10, by Fröhlich's model and Feynman's solution of it, from the band masses, the Born charges and the vibrations at Γ, with the response to a field in r²SCAN", "program": "dft", "known_error": "In our tests on six simple semiconductors and halides, the electrons' coupling lay within 20% of the value that follows from measurements in five (listed by Devreese, arXiv:cond-mat/0004497) and was half of it in CuCl (whose measured phonon we took from memory), and holes, edges of d or f bands and compounds of Pb, Bi or Po weren't tested."}, "notes": ["Spin–orbit coupling is left out. Where an edge is made of the levels of As or Se, other than s levels, it can change that carrier's mass severalfold, and the other values change with the mass.", "Masses are in electron masses, at the polar phonons' energy from each band edge, and α is the Fröhlich coupling. The model leaves out short-range forces, which can trap a carrier whatever its α.", "Here k is in the reciprocal vectors of the cell that is given.", "The remaining notes are on the crystal's structure and ground state.", "The gap in r²SCAN+rVV10 is typically 20 to 30% too narrow, by our tests."], "values": {"electron_frohlich_coupling": 2.77, "electron_polaron_binding_meV": 47, "electron_polaron_mass_m_e": 4.2, "hole_frohlich_coupling": 2.18, "hole_polaron_binding_meV": 36, "hole_polaron_mass_m_e": 2.4, "mean_longitudinal_polar_phonon_meV": 16}, "structure": {"cell": {"a": 7.187, "b": 8.158, "c": 12.392, "beta": 124.15}, "sites": [["Ba", "4e", 0.207, 0.1025, 0.2495], ["As", "4e", 0.1257, 0.614, 0.067], ["Se", "4e", 0.1269, 0.1938, 0.9536], ["Se", "4e", 0.2936, 0.7083, 0.965], ["Se", "4e", 0.3602, 0.5047, 0.2722]], "relaxed_in": "r²SCAN+rVV10", "starting_structure": "a calculated one from the Alexandria database"}, "ground_state": {"method": "r²SCAN+rVV10", "program": "dft", "energy_above_hull_meV_per_atom": 11, "magnetic_order": "none"}, "notes_on_the_results": {"notes": ["ε∞ is 6.42 and ε₀ is 10.2, and 1/ε∞ − 1/ε₀, as a mean over directions, is 0.0579. The longitudinal polar modes that screen most lie between 10 and 38 meV. One mean stands for them only roughly.", "Electrons, at a point near k = (0, 0.18, 0): the conductivity mass is 1.9, and α uses ⟨√m⟩² = 2.6. Summed over the polar modes, α is 2.77, and with a mean phonon of 16 meV the length √(ħ/2mω) is 9.5 Å. The polaron is bound by 46.5 meV, and its mass is 4.2. With the band's anisotropy, the coupling adds to the polaron's mass, to first order, as α = 3.83 would in a round band. By direction and band, the masses run from about 0.84 to 15 or more, so one mass stands for them only roughly.", "Holes, at a point near k = (0.43, 0, −0.37): the conductivity mass is 1.4, and α uses ⟨√m⟩² = 1.6, over 2 bands. Summed over the polar modes, α is 2.18, and with a mean phonon of 16 meV the length √(ħ/2mω) is 12.3 Å. The polaron is bound by 36.0 meV, and its mass is 2.4. With the band's anisotropy, the coupling adds to the polaron's mass, to first order, as α = 2.67 would in a round band. The bands' mixing, which is left out, would make the polaron heavier. By direction and band, the masses run from about 0.57 to 4.2 or more, so one mass stands for them only roughly. Another valley at the zone-boundary point k = (0, 0.5, 0.5), 0.12 eV further from the gap, is left out.", "Each band within 0.12 eV of an edge is calculated out to 0.4 Å⁻¹ from it, and interpolated smoothly between the calculated directions. The conductivity mass is from the carriers' mean squared speed in those bands, by Boltzmann's weights. Their kT is set to two fifths of the phonons' energy, so that a parabolic band's current would be carried at that energy.", "For the coupling and the range of masses, a band is taken as a parabola in each direction, which understates α and the polaron's mass where it flattens further out. Where it doesn't reach the phonons' energy, the parabola is fitted where it comes nearest to that, and is rough. In the coupling, a split-off band counts by its Boltzmann factor at 300 K, or is left out if it's over 0.04 eV away and flat in some direction. A polaron's mass is the conductivity mass times the factor that Feynman's whole solution gives for the ellipsoid that best fits its band."]}, "run_times": {"this_property": ["r²SCAN+rVV10 finite-difference Γ-point phonons with their ground state (20 atoms, 24 k-points): 5.9 min on 16 vCPUs (Intel Xeon).", "r²SCAN DFPT permittivity and Born charges with their ground state (20 atoms, 24 k-points, further k-points of its own for the field's response): 40 s on 16 vCPUs (AMD EPYC).", "r²SCAN+rVV10 single point with band energies, 6 runs (20 atoms, 24 k-points): from 5 s (bands at 5 k-points) to 1.9 min (bands at 197 k-points) on 16 vCPUs, summing to 3.6 min.", "r²SCAN+rVV10 single point with band energies (20 atoms, 24 k-points, bands at 1 k-point): 10 s on 4 vCPUs (AMD EPYC).", "Together these used 2.7 vCPU-hours."]}}